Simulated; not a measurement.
{"property": "XPS core-level shifts at a defect", "host": "α-Al₂O₃", "formula": "Al2O3", "space_group": "R-3c", "defect": "Ga on a site of Al next to Y on a site of Al", "symbol": "Ga_Al–Y_Al(-2)", "charge": -2, "series": ["Core-level shifts of Ga in α-Al₂O₃", "Core-level shifts of Y in α-Al₂O₃", "Core-level shifts of the host's atoms around a guest on a site of Al next to Y on a site of Al in α-Al₂O₃"], "method": "Every value is calculated by DFT, and not measured, in the plane-wave PAW program VASP 6.6.1. The cell has 190 sites, on a lattice from r²SCAN in our DFT code, with one mean-value k-point, a cutoff of 410 eV, a finer grid for the density than usual and the PAW files Al_GW, Ga_d_GW, O and Y_sv. The start is the lowest state of this charge in an earlier search of many sites, shapes and spins, in r²SCAN and HSE06. Its relaxation is in the meta-GGA r²SCAN, as a closed shell. That state's bonds, charges and core levels are used to choose at most three atoms, within 5.5 Å of the defect. On that structure, r²SCAN, the screened hybrid HSE06 and the GGA PBEsol give each one's binding energy as the difference of two total energies (ΔSCF), without and with a whole core hole. Its electron leaves the cell, the valence electrons relax, and the atoms and the other core electrons are held. The hole has no spin, and there is no spin–orbit coupling. Such an energy holds a constant of the PAW file, so only its shift is given, from a reference in the same supercell. Our own code aligns each cell with the perfect one by its far atoms' core levels, and takes out the potential of a charged defect's images, as Kumagai and Oba's point charges (Phys. Rev. B 89, 195205) in the crystal's calculated static permittivity. Bader charges are from critic2, with the smooth valence density summed in the whole density's basins, so they can differ from all-electron ones. The warm-ups start from neutral atoms' density, which in a charged cell draws a harmless warning from VASP's mixer (BRMIX).", "definitions": "A positive shift is to a higher binding energy. It's that between two peaks of one sample, with one Fermi level, in the limit of few defects. A defect that moves the Fermi level also moves all the peaks together, which isn't counted. A charged defect's own potential is counted, with no screening by free carriers or by a nearby defect of the other sign. The initial-state part is from the Kohn–Sham core level in the ground state, and the screening part is the rest, which is negative where the electrons screen the hole better than at the reference. The final state is the one that an SCF with a closed shell reached, and there are no satellites, widths or intensities. Few atoms lie beside a dilute defect, so a shift doesn't show that its peak could be seen. A small v is a vacancy.", "lab_check": "This method missed its lab check, whose mark was a mean miss of 25%. On 36 shifts of a host's atom with one or two known bonds changed, r²SCAN's mean miss was 0.63 eV, or 56% of the measured shifts' mean size (59% in HSE06 and 52% in PBEsol). Of the 34 that were measured at 0.3 eV or more, it gave 33 the right sign and 1 almost no shift, but it gave the smaller shift of Si–H in silicon the wrong sign. All are lines of O, C, Si, Ge or As, so no metal's line was checked, and none was measured at a lone defect in a bulk crystal. They are of the same bond at a surface, at an interface or in a film, where its strain, screening and charge differ. Our shift was too large in 13 of the 14 where our defect was charged (mostly O–H), and too small in 15 of the 22 where it was neutral. On 6 shifts between two forms of a guest, mostly in heavily doped or implanted samples, r²SCAN's mean miss was 2.55 eV (89%), with every sign right. Most of that miss is from two shifts in SiO₂ between forms of opposite charge, which it made about 2.5 times too large.", "known_error": "In our tests in r²SCAN, a cell about twice as large moved 35 shifts at 16 charged defects by a mean 0.02 eV (1.5% of their mean size) and at most 0.08, and 12 shifts at 6 neutral ones by a mean 0.04 eV (6%) and at most 0.15, at a deep defect in silicon. A cutoff of 600 eV with harder PAW files for the light elements moved 20 shifts by a mean 0.01 eV (0.7%). Like atoms' core levels in the perfect cells differ by up to 0.04 eV, and mostly by under 0.01, so a shift of under 0.1 eV means little. Searching 61 defects again, with three times the random moves, found a lower state at 7 of their 183 stable charges (4%).", "lines": [{"line": "Ga 2p", "atom": "Ga1", "which": "the defect's own Ga", "neighbours_in_r²SCAN": "6 O at 2.00 to 2.57 Å", "Bader_charge_in_r²SCAN_e": 0.87, "against": "the line of Ga_Al(0) in the same crystal", "shift_eV": {"r²SCAN": -2.94, "HSE06": -3.0, "PBEsol": -2.78}, "agreement_between_methods": "The three methods agree on the sign. They span 0.22 eV, or 8% of their mean size.", "parts_in_r²SCAN_eV": {"initial_state": -2.4, "screening": -0.54}, "alignment_and_images_included_in_r²SCAN_eV": -0.65, "reference_sites_in_r²SCAN": [{"neighbours": "6 O at 1.90 to 2.05 Å", "Bader_charge_e": 1.98}]}, {"line": "Y 3d", "atom": "Y2", "which": "the defect's own Y", "neighbours_in_r²SCAN": "6 O at 2.15 to 2.21 Å and 1 Ga at 2.60 Å", "Bader_charge_in_r²SCAN_e": 2.05, "against": "the line of Y_Al(0) in the same crystal", "note": "With the hole the far atoms feel only part of the charge that they do of a hole in the perfect crystal (74% in PBEsol). So some charge may have fallen towards that hole, or another final state may lie close by, and this shift is less sure.", "shift_eV": {"r²SCAN": -2.79, "HSE06": -2.86, "PBEsol": -2.57}, "agreement_between_methods": "The three methods agree on the sign. They span 0.29 eV, or 11% of their mean size.", "parts_in_r²SCAN_eV": {"initial_state": -2.25, "screening": -0.54}, "alignment_and_images_included_in_r²SCAN_eV": -0.67, "reference_sites_in_r²SCAN": [{"neighbours": "6 O at 2.06 to 2.29 Å", "Bader_charge_e": 2.18}]}, {"line": "O 1s", "atom": "O6", "which": "the O whose bonds the defect changes most, or one of several such, which is on or near a site of its own, 2.1 Å from the nearest part of the defect", "neighbours_in_r²SCAN": "2 Al at 1.74 to 1.75 Å and 1 Y at 2.15 Å", "Bader_charge_in_r²SCAN_e": -1.6, "against": "the line of O in the perfect crystal", "shift_eV": {"r²SCAN": -2.69, "HSE06": -2.68, "PBEsol": -2.55}, "agreement_between_methods": "The three methods agree on the sign. They span 0.14 eV, or 5% of their mean size.", "parts_in_r²SCAN_eV": {"initial_state": -2.43, "screening": -0.26}, "alignment_and_images_included_in_r²SCAN_eV": -0.63, "reference_sites_in_r²SCAN": [{"neighbours": "4 Al at 1.86 to 1.97 Å", "Bader_charge_e": -1.68}]}], "structure_in_r²SCAN": {"shape": "One Ga lies on a 6-fold site of Al, with 6 O at 2.00 to 2.57 Å. One Y lies on a 6-fold site of Al, with 6 O at 2.15 to 2.21 Å and 1 Ga at 2.60 Å. Those two atoms are 2.60 Å apart.", "largest_force_eV_per_Å": 0.02, "triplet_above_the_closed_shell_at_this_structure_and_k_point_eV": 2.63, "nearest_and_most_shifted_atoms": {"columns": "atom, x, y and z (Å from the defect's middle), Bader charge (e), and initial-state shift (eV; Al 2p, Ga 2p, O 1s and Y 3d) from its own site in the perfect crystal, or for one of the defect's own atoms from its reference", "rows": ["Ga1 0.000 0.000 -1.302 +0.87 -2.40", "Y2 0.000 0.000 1.302 +2.05 -2.25", "O3 -1.053 1.538 -2.014 -1.61 -1.08", "O4 -0.806 -1.681 -2.014 -1.61 -1.09", "O5 1.859 0.144 -2.014 -1.61 -1.09", "O6 0.952 -1.691 0.382 -1.60 -2.43", "O7 -1.940 0.022 0.381 -1.60 -2.42", "O8 0.988 1.670 0.380 -1.60 -2.43", "O9 1.865 -0.158 2.484 -1.64 -1.34", "O10 -1.069 -1.535 2.484 -1.64 -1.34", "O11 -0.795 1.694 2.484 -1.64 -1.34", "Al12 0.016 -2.788 -0.602 +2.52 -0.95", "Al13 2.407 1.409 -0.602 +2.52 -0.95", "Al14 -2.423 1.381 -0.602 +2.52 -0.95", "Al15 -2.508 -1.438 1.140 +2.51 -1.13", "Al16 0.008 2.892 1.140 +2.51 -1.13", "Al17 2.501 -1.453 1.140 +2.51 -1.13"]}, "references": {"Ga_Al(0)": "One Ga lies on a 6-fold site of Al, with 6 O at 1.90 to 2.05 Å.", "Y_Al(0)": "One Y lies 0.32 Å from a 6-fold site of Al, with 6 O at 2.06 to 2.29 Å."}, "primitive_cell_Å": ["-4.7596 0.0000 0.0000", "2.3798 -4.1219 0.0000", "-2.3798 1.3740 4.3321"], "supercell_matrix": [[-2, -3, -1], [0, 2, -1], [3, 0, -1]], "nearest_image_Å": 12.7}, "run_times": ["r²SCAN relaxation in VASP, with core levels and a triplet's single point, 3 runs (190 atoms): 518 to 751 s each on 16 vCPUs (AMD EPYC, Intel Xeon).", "r²SCAN relaxation of the perfect cell in VASP, with core levels (190 atoms): 185 s on 16 vCPUs (Intel Xeon).", "r²SCAN single point in VASP, and its Bader charges in critic2, 4 runs (190 atoms): 360 to 488 s each on 16 vCPUs (AMD EPYC).", "r²SCAN single points without a core hole and with each, in VASP, from a semilocal warm-up, 4 runs (190 atoms): 357 to 1,732 s each on 16 vCPUs (AMD EPYC).", "HSE06 single point without a core hole, in VASP, from a semilocal warm-up, 4 runs (190 atoms): 898 to 1,301 s each on 16 vCPUs (AMD EPYC, Intel Xeon).", "HSE06 single point with a core hole, in VASP, from a semilocal warm-up, 6 runs (190 atoms): 961 to 1,796 s each on 16 vCPUs (AMD EPYC, Intel Xeon).", "PBEsol single points without a core hole and with each, in VASP, from a semilocal warm-up, 4 runs (190 atoms): 207 to 723 s each on 16 vCPUs (AMD EPYC, Intel Xeon).", "PBEsol single point without a core hole, in VASP, from a semilocal warm-up (190 atoms): 137 s on 16 vCPUs (AMD EPYC)."]}